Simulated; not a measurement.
{"series": "Ions by the loss of CO from Ru(CO)2X2, in the gas", "what_changes": "the ligand X", "about": "These values are gathered from the members' own records, and the series may have further members that aren't given here. A pair of members is compared in the methods that have both. The methods disagree on it if two put it in opposite orders, each by more than any stated margin, and it's otherwise too close to tell if one is within that margin. Signs are counted likewise. A percentage is null where the mean size is within the margin. Agreement between methods doesn't show that they're right.", "quantities": [{"quantity": "the threshold at 0 K of dissociative ionisation, in eV", "methods_and_checks": ["A threshold is the least energy that an electron has to bring for the parts at rest, with no barrier or resonance calculated, and a negative one means that the step gives out energy. Single points in PySCF, in a triple-zeta basis with diffuse functions (quadruple zeta for CCSD(T)), on ωB97X-D3(BJ) structures, with a shared spin–orbit shift and, unless the value is vertical, zero-point energy. A member may never have been made. Each ion has the lowest form that any start reached. Other isomers weren't searched for, and may lie lower. The check that follows covers only the members that are marked as within it. On 16 measured thresholds of dissociative ionisation (of halomethanes, three hydrides and three carbonyls), ωB97M-V is off by a mean of 0.25 eV (2.1%), which passes the limit of 3% that was set beforehand, as do its trends."], "members": [{"member": "e⁻ + Ru(allyl)2(CO)2 → Ru(allyl)2(CO)⁺ + CO + 2 e⁻ (X = allyl, allyl)", "ωB97M-V": 8.27, "PBE0-D3(BJ)": 8.54, "r²SCAN-D4": 8.71, "B2GP-PLYP-D3(BJ)": 8.74}, {"member": "e⁻ + RuH2(CO)2 → RuH2(CO)⁺ (rearranged) + CO + 2 e⁻ (X = H)", "note": "RuH2(CO)⁺ has 1 new H–H contact at a bonding distance (0.91 Å). So this value isn't comparable with an intact ion's. ωB97M-V is 0.39 eV from CCSD(T) for this value, so the main value is unsure. The quartet of RuH2(CO)⁺ lies too close to its doublet to be sure of its spin.", "ωB97M-V": 9.53, "PBE0-D3(BJ)": 9.93, "r²SCAN-D4": 10.25, "B2GP-PLYP-D3(BJ)": 10.09, "CCSD(T)": 9.92}, {"member": "e⁻ + RuF2(CO)2 → RuF2(CO)⁺ + CO + 2 e⁻ (X = F)", "note": "The triplet of RuF2(CO)2 lies too close to its singlet to be sure of its spin.", "ωB97M-V": 10.39, "PBE0-D3(BJ)": 10.74, "r²SCAN-D4": 10.98, "B2GP-PLYP-D3(BJ)": 10.86, "CCSD(T)": 10.68}, {"member": "e⁻ + RuCl2(CO)2 → RuCl2(CO)⁺ + CO + 2 e⁻ (X = Cl)", "note": "The doublet of RuCl2(CO)⁺ lies too close to its quartet to be sure of its spin.", "ωB97M-V": 10.67, "PBE0-D3(BJ)": 10.86, "r²SCAN-D4": 10.96, "B2GP-PLYP-D3(BJ)": 11.03, "CCSD(T)": 10.84}, {"member": "e⁻ + RuBr2(CO)2 → RuBr2(CO)⁺ + CO + 2 e⁻ (X = Br)", "note": "The methods disagree on the spin of RuBr2(CO)⁺: the doublet is lower in B2GP-PLYP-D3(BJ), by up to 0.06 eV. The relaxed RuBr2(CO)⁺ is taken as the quartet in every method.", "ωB97M-V": 10.54, "PBE0-D3(BJ)": 10.68, "r²SCAN-D4": 10.76, "B2GP-PLYP-D3(BJ)": 10.84, "CCSD(T)": 10.68}, {"member": "e⁻ + RuI2(CO)2 → RuI2(CO)⁺ + CO + 2 e⁻ (X = I)", "note": "The methods disagree on the spin of RuI2(CO)⁺: the quartet is lower in PBE0-D3(BJ) and r²SCAN-D4, by up to 0.07 eV. The relaxed RuI2(CO)⁺ is taken as the doublet in every method.", "ωB97M-V": 10.29, "PBE0-D3(BJ)": 10.48, "r²SCAN-D4": 10.53, "B2GP-PLYP-D3(BJ)": 10.33, "CCSD(T)": 10.26}, {"member": "e⁻ + Ru(acac)2(CO)2 → Ru(acac)2(CO)⁺ + CO + 2 e⁻ (X = acac, acetylacetonato)", "ωB97M-V": 8.56, "PBE0-D3(BJ)": 8.55, "r²SCAN-D4": 8.63, "B2GP-PLYP-D3(BJ)": 8.78}, {"member": "e⁻ + Ru(Me-amd)2(CO)2 → Ru(Me-amd)2(CO)⁺ + CO + 2 e⁻ (X = Me-amd, N,N'-dimethylacetamidinato)", "ωB97M-V": 8.09, "PBE0-D3(BJ)": 8.12, "r²SCAN-D4": 8.14, "B2GP-PLYP-D3(BJ)": 8.4}], "agreement": {"margin": 0.05, "all methods": {"on_each_member's_sign": {"agree": 8, "disagree": 0}, "on_each_pair's_order": {"agree": 25, "disagree": 2, "too_close_to_tell": 1}}, "PBE0-D3(BJ) against ωB97M-V": {"on_each_member's_sign": {"agree": 8, "disagree": 0}, "on_each_pair's_order": {"agree": 26, "disagree": 1, "too_close_to_tell": 1}, "mean_difference": 0.195, "mean_absolute_difference_as_percent_of_the_mean_size": 2.1, "mean_absolute_difference_in_changes_between_members_as_percent_of_their_mean_size": 13.6}, "r²SCAN-D4 against ωB97M-V": {"on_each_member's_sign": {"agree": 8, "disagree": 0}, "on_each_pair's_order": {"agree": 25, "disagree": 2, "too_close_to_tell": 1}, "mean_difference": 0.328, "mean_absolute_difference_as_percent_of_the_mean_size": 3.4, "mean_absolute_difference_in_changes_between_members_as_percent_of_their_mean_size": 22.4}, "B2GP-PLYP-D3(BJ) against ωB97M-V": {"on_each_member's_sign": {"agree": 8, "disagree": 0}, "on_each_pair's_order": {"agree": 26, "disagree": 0, "too_close_to_tell": 2}, "mean_difference": 0.341, "mean_absolute_difference_as_percent_of_the_mean_size": 3.6, "mean_absolute_difference_in_changes_between_members_as_percent_of_their_mean_size": 15.3}, "CCSD(T) against ωB97M-V": {"on_each_member's_sign": {"agree": 5, "disagree": 0}, "on_each_pair's_order": {"agree": 9, "disagree": 0, "too_close_to_tell": 1}, "mean_difference": 0.192, "mean_absolute_difference_as_percent_of_the_mean_size": 2.0, "mean_absolute_difference_in_changes_between_members_as_percent_of_their_mean_size": 39.1}}}, {"quantity": "the threshold at 0 K of dissociative attachment, with the electron on what remains, in eV", "methods_and_checks": ["A threshold is the least energy that an electron has to bring for the parts at rest, with no barrier or resonance calculated, and a negative one means that the step gives out energy. Single points in PySCF, in a triple-zeta basis with diffuse functions (quadruple zeta for CCSD(T)), on ωB97X-D3(BJ) structures, with a shared spin–orbit shift and, unless the value is vertical, zero-point energy. A member may never have been made. Each ion has the lowest form that any start reached. Other isomers weren't searched for, and may lie lower. Thresholds of attachment aren't checked against measurements."], "members": [{"member": "e⁻ + Ru(allyl)2(CO)2 → Ru(allyl)2(CO)⁻ + CO (X = allyl, allyl)", "ωB97M-V": 0.72, "PBE0-D3(BJ)": 0.88, "r²SCAN-D4": 0.85, "B2GP-PLYP-D3(BJ)": 0.8}, {"member": "e⁻ + RuH2(CO)2 → RuH2(CO)⁻ + CO (X = H)", "ωB97M-V": 0.57, "PBE0-D3(BJ)": 0.8, "r²SCAN-D4": 0.88, "B2GP-PLYP-D3(BJ)": 0.71, "CCSD(T)": 0.57}, {"member": "e⁻ + RuF2(CO)2 → RuF2(CO)⁻ + CO (X = F)", "note": "The triplet of RuF2(CO)2 lies too close to its singlet to be sure of its spin.", "ωB97M-V": -1.6, "PBE0-D3(BJ)": -1.27, "r²SCAN-D4": -1.09, "B2GP-PLYP-D3(BJ)": -1.52, "CCSD(T)": -1.61}, {"member": "e⁻ + RuCl2(CO)2 → RuCl2(CO)⁻ + CO (X = Cl)", "ωB97M-V": -1.76, "PBE0-D3(BJ)": -1.38, "r²SCAN-D4": -1.22, "B2GP-PLYP-D3(BJ)": -1.54, "CCSD(T)": -1.7}, {"member": "e⁻ + RuBr2(CO)2 → RuBr2(CO)⁻ + CO (X = Br)", "ωB97M-V": -1.75, "PBE0-D3(BJ)": -1.34, "r²SCAN-D4": -1.18, "B2GP-PLYP-D3(BJ)": -1.46, "CCSD(T)": -1.67}, {"member": "e⁻ + RuI2(CO)2 → RuI2(CO)⁻ + CO (X = I)", "ωB97M-V": -1.75, "PBE0-D3(BJ)": -1.28, "r²SCAN-D4": -1.11, "B2GP-PLYP-D3(BJ)": -1.32, "CCSD(T)": -1.6}, {"member": "e⁻ + Ru(acac)2(CO)2 → Ru(acac)2(CO)⁻ + CO (X = acac, acetylacetonato)", "ωB97M-V": 0.53, "PBE0-D3(BJ)": 0.73, "r²SCAN-D4": 0.86, "B2GP-PLYP-D3(BJ)": 0.61}, {"member": "e⁻ + Ru(Me-amd)2(CO)2 → Ru(Me-amd)2(CO)⁻ (rearranged) + CO (X = Me-amd, N,N'-dimethylacetamidinato)", "note": "Ru(Me-amd)2(CO)⁻ has 1 stretched or broken Ru–N bond (4.30 Å). So this value isn't comparable with an intact ion's.", "ωB97M-V": 0.81, "PBE0-D3(BJ)": 1.1, "r²SCAN-D4": 1.17, "B2GP-PLYP-D3(BJ)": 1.01}], "agreement": {"margin": 0.05, "all methods": {"on_each_member's_sign": {"agree": 8, "disagree": 0}, "on_each_pair's_order": {"agree": 19, "disagree": 2, "too_close_to_tell": 7}}, "PBE0-D3(BJ) against ωB97M-V": {"on_each_member's_sign": {"agree": 8, "disagree": 0}, "on_each_pair's_order": {"agree": 23, "disagree": 0, "too_close_to_tell": 5}, "mean_difference": 0.309, "mean_absolute_difference_as_percent_of_the_mean_size": 26.0, "mean_absolute_difference_in_changes_between_members_as_percent_of_their_mean_size": 9.4}, "r²SCAN-D4 against ωB97M-V": {"on_each_member's_sign": {"agree": 8, "disagree": 0}, "on_each_pair's_order": {"agree": 21, "disagree": 0, "too_close_to_tell": 7}, "mean_difference": 0.424, "mean_absolute_difference_as_percent_of_the_mean_size": 35.7, "mean_absolute_difference_in_changes_between_members_as_percent_of_their_mean_size": 14.3}, "B2GP-PLYP-D3(BJ) against ωB97M-V": {"on_each_member's_sign": {"agree": 8, "disagree": 0}, "on_each_pair's_order": {"agree": 21, "disagree": 2, "too_close_to_tell": 5}, "mean_difference": 0.19, "mean_absolute_difference_as_percent_of_the_mean_size": 16.0, "mean_absolute_difference_in_changes_between_members_as_percent_of_their_mean_size": 10.1}, "CCSD(T) against ωB97M-V": {"on_each_member's_sign": {"agree": 5, "disagree": 0}, "on_each_pair's_order": {"agree": 6, "disagree": 0, "too_close_to_tell": 4}, "mean_difference": 0.056, "mean_absolute_difference_as_percent_of_the_mean_size": 4.0, "mean_absolute_difference_in_changes_between_members_as_percent_of_their_mean_size": 8.3}}}]}